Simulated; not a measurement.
{"formula": "TiNb5Sn2", "space_group": "P-4m2", "property": "Mössbauer parameters", "of": {"nucleus": "119Sn"}, "method": {"name": "r²SCAN", "program": "dft", "known_error": "In our tests its isomer shifts missed 27 measured ones by 0.12 mm/s on average, and its splittings were typically a quarter off, and too large for tin(II)."}, "notes": ["The parameters are for atoms at rest. Velocities are for the γ ray of 23.87 keV. The splitting has the sign of eQVzz, for the excited level's tabulated quadrupole moment Q of −132 mb (Stone, IAEA, INDC(NDS)-0833, 2021).", "The hyperfine field rests on the calculated magnetic order, leaves out its orbital and dipolar parts, and isn't given as a value. At Sb in Pd₂MnSb it was 15% too large (Phys. Rev. C 13, OSTI 7362589).", "The isomer shift is against CaSnO₃ or SnO₂, from the density at the nucleus by a straight line that is fitted to the measured shifts of 27 sites. How well it ranks similar crystals hasn't been tested.", "Spin–orbit coupling is left out, which can move the gradients at and beside Sn. In our tests it moved some heavy elements' by next to nothing, and Bi's in Bi₂Se₃ by over half.", "The gradients are those of the magnetic state, whose order, uneven filling of the orbitals or slight distortion can give a site a gradient or an asymmetry that the structure's symmetry forbids."], "caution": "The crystal's structure or ground state is in some doubt; see the notes after the results.", "structure": {"cell": {"a": 5.273, "c": 5.336}, "sites": [["Ti", "1a", 0, 0, 0], ["Nb", "1d", 0, 0, 0.5], ["Nb", "4k", 0.246, 0.5, 0.2584], ["Sn", "2g", 0, 0.5, 0.7574]], "relaxed_in": "r²SCAN", "starting_structure": "a calculated one from the Open Quantum Materials Database"}, "values": {"sites": {"Sn": {"isomer_shift_mm_per_s": 1.41, "quadrupole_splitting_mm_per_s": -0.1, "Vzz_1e21_V_per_m2": 1.16, "asymmetry": 0.22, "Vzz_axis": "along c", "contact_hyperfine_field_T": null}}}, "ground_state": {"method": "r²SCAN", "program": "dft", "energy_above_hull_meV_per_atom": 23, "magnetic_order": "antiferromagnetic"}, "notes_on_the_results": {"notes": ["At Sn the calculation gives a contact hyperfine field of zero.", "By Löwdin's projections, Sn's valence shell holds 1.21 s and 3.08 p electrons, of which the p orbital along the axis of Vzz holds 1.01 electrons, and the two across it 1.03 each on average. These counts move charge from anions to cations, so they compare only between sites with like neighbours, and to about 0.03 electron. In our tests an imbalance of under 0.2 electron followed the gradient poorly. In a few test crystals an s electron was worth about +3.6 mm/s of shift, and a p electron −0.4.", "The remaining notes are on the crystal's structure and ground state.", "DFT often gives a metal weak moments that the real one lacks, so this one's may not be real."]}, "run_times": {"this_property": ["r²SCAN single point with electric field gradients, 2 runs (16 atoms, spin-polarised): 39 s (7×7×7 k-mesh) and 44 s (9×9×9 k-mesh) on 16 vCPUs (AMD EPYC).", "r²SCAN single point (16 atoms, 300 k-points, spin-polarised): 52 s on 16 vCPUs (AMD EPYC).", "Together these used 36 vCPU-minutes."]}}